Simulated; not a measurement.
{"formula": "SrY2AgAu2In3", "space_group": "Amm2", "property": "electric field gradients and quadrupole couplings", "method": {"name": "r²SCAN", "program": "dft", "known_error": "These runs use's own PAW data, which differ from the ground state's."}, "notes": ["The gradients are for atoms at rest. Vzz is the tensor's principal value of largest size. A coupling is the size of eQVzz/h, for the isotope's tabulated quadrupole moment Q (Stone, IAEA, INDC(NDS)-0833, 2021). A site's number counts its element's sites in the structure's order.", "Spin–orbit coupling is left out, which can move the gradients at and beside Au and In. In our tests it moved some heavy elements' by next to nothing, and Bi's in Bi₂Se₃ by over half."], "caution": "Some of these results are doubtful; see the notes after them.", "values": {"sites": {"Sr": {"Vzz_1e21_V_per_m2": -3.05, "asymmetry": 0.27, "isotope": "87Sr", "quadrupole_coupling_size_MHz": 22.5, "highest_NQR_line_MHz": 3.73}, "Y": {"Vzz_1e21_V_per_m2": 3.03, "asymmetry": 0.35}, "Ag": {"Vzz_1e21_V_per_m2": 4.85, "asymmetry": 0.28}, "Au": {"Vzz_1e21_V_per_m2": 26.1, "asymmetry": 0.07, "Vzz_axis": "along a", "isotope": "197Au", "quadrupole_coupling_size_MHz": 345, "highest_NQR_line_MHz": 173}, "In1": {"Vzz_1e21_V_per_m2": -7.1, "asymmetry": 0.47, "isotope": "115In", "quadrupole_coupling_size_MHz": 133, "highest_NQR_line_MHz": 21.7}, "In2": {"Vzz_1e21_V_per_m2": -5.94, "asymmetry": 0.53, "isotope": "115In", "quadrupole_coupling_size_MHz": 111, "highest_NQR_line_MHz": 18.1}}}, "structure": {"cell": {"a": 3.885, "b": 13.881, "c": 7.962}, "sites": [["Sr", "2a", 0, 0, 0], ["Y", "4d", 0, 0.2032, 0.3885], ["Ag", "2a", 0, 0, 0.5886], ["Au", "4e", 0.5, 0.1742, 0.0952], ["In", "2b", 0.5, 0, 0.3341], ["In", "4e", 0.5, 0.1318, 0.7215]], "relaxed_in": "r²SCAN", "starting_structure": "a calculated one from the Open Quantum Materials Database"}, "ground_state": {"method": "r²SCAN", "program": "dft", "energy_above_hull_meV_per_atom": 34, "magnetic_order": "none"}, "notes_on_the_results": {"notes": ["By Löwdin's projections in the DFT code, Au's d orbitals hold 9.59 electrons, and dxy + dx²−y² − (dxz + dyz)/2 − dz² is −0.02, with z along the axis of Vzz. These counts move charge from anions to cations, so they compare only between sites with like neighbours, and to about 0.03 electron. A positive imbalance makes Vzz more positive, but uneven p orbitals, which aren't counted, often outweigh it.", "The gradient at Au is less sure than the known error says. Those of linear gold(I) were 11 to 38% too small, and those of square-planar gold(III) up to 1.9 mm/s off, most of all where the measured one is near zero.", "At Sr, Y, Ag, In1 and In2, a coarser mesh of k-points may change the gradient by up to a quarter, or by 0.04 × 10²¹ V/m² where it is small."]}, "run_times": {"this_property": ["r²SCAN single point with electric field gradients (9 atoms, 1,920 k-points): 3.5 min on 4 vCPUs (Intel Xeon).", "r²SCAN single point with electric field gradients on a coarser k-mesh as a check (9 atoms, 864 k-points): 2.0 min on 4 vCPUs (Intel Xeon).", "r²SCAN single point (9 atoms, 420 k-points): 61 s on 4 vCPUs (AMD EPYC).", "Together these used 26 vCPU-minutes."]}}